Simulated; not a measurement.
{"material": "amorphous InGaZnO₄", "defect": "interstitial K", "method": "These results are calculated by density functional theory, in the hybrid HSE06 unless a key names another functional. The film is modelled by 6 periodic cells, with no surface, which were chosen from 8 for a low energy and a wide gap. First the learned potential PET-MAD-S 1.6 quenched them from the melt at about 60 K/ps, with springs to keep hot anions from pairing. r²SCAN then aged each by keeping whichever of over 100 local disturbances lowered it, and r²SCAN+rVV10 relaxed it to zero stress. Plain r²SCAN then relaxed its atoms once more. Each site is a random hollow of a cell. The film only relaxes about the defect, and isn't melted or annealed with it, so an impurity that was there during growth may be bonded otherwise. The search can move the defect by a bond or more, and to another place at each charge. Our plane-wave PAW DFT code relaxed each charge at fixed volume and spin, first in r²SCAN (500 eV) from distorted starts and from the neighbouring charges' structures, and then in HSE06 (450 eV) from the best of those, at the k-point (¼, ¼, ¼), with Γ too for the band edges. Spin–orbit coupling and zero-point motion are left out. Charged cells have Kumagai and Oba's correction, and vertical levels that of Gake et al., both in our own code, with the film's dielectric constants from perturbation theory in r²SCAN, at Γ in one to three of its cells.", "known_error": "In our tests, mostly on vacancies, H and main-group guests in oxides and nitrides, a site's thermodynamic level in HSE06 moved by 0.05 eV in VASP at the same structures (root mean square), by 0.2 in a cell four times as large, and by 0.2 with 60% more starts, which moved a mean of six sites by 0.1. Most hardly moved, and a few by 1 eV or more. Those starts moved HSE06's vertical levels by 0.4 eV, and formation energies in both HSE06 and r²SCAN by 0.2, apart from two sites in Si₃N₄. Where we compared them, HSE06's gaps of such cells lay from about 1.5 eV under measured ones (SiO₂ and AlN) to about 1 over (Nb₂O₅), so whether a level near an edge is in a real film's gap isn't settled.", "check_against_measurements": "In HSE06, eleven vertical levels in amorphous oxides were 0.9 eV from measured absorption, photoemission and detrapping energies (root mean square), which misses our bar of 0.6, though an absorption also has the attraction that these leave out. The error in a change was 1.2 eV, against 2.1 for predicting none. HSE06's thermodynamic levels in two silicate glasses failed against redox potentials in melts: under 80% of pairs were in order, and changes were worse than predicting none. A melt compensates each charge and these cells don't, and the errors follow the defect's charge, by about 1 eV for each unit.", "definitions": "A level is the Fermi level at which two relaxed charges are equal in energy, whatever barrier lies between them. A vertical level keeps the atoms of its first charge, and has no attraction between electron and hole. Each method's edges are its own highest filled and lowest empty levels of the same cell with nothing added. They can be tail states, and they and the film's own traps can lie on the miscoordinated atoms that a fast quench leaves. U is the level at which a charge gains an electron less that at which it loses one. It is given only at sites where every carrier is on or beside the defect, and the spin on the K changes in both steps with no bond between anions made or broken, so its mean needn't be the difference of the mean levels. A carrier counts as spread if under about half of it lies in a sphere of 15 atoms' volume. So small a cell can't hold a shallow, hydrogen-like state. A state with no unpaired electron is spin-restricted. Each method has its own state of each charge, which is the lowest that it found, except that one with a spread carrier has to be 0.7 eV lower to count, and one with a carrier trapped elsewhere 0.5 eV. Charges that weren't tried can be lower, as the film itself can trap further carriers. A bond is any contact within 0.45 Å of the covalent radii's sum that no third atom bridges at over 80°. Formation energies have the Fermi level at the method's own valence edge, and exchange atoms with bcc K. They leave out what the glass itself gained, where undoing the defect shows a gain. If the K held all the change, its formal valence would be the charge. An atom's spin or share is that in its Voronoi cell.", "charges_tried": ["+1", "0"], "site": "3 of 6", "place_angstrom": [6.07, 0.05, 2.47], "the_host_cells_atoms_by_number_of_bonds_in_r2scan": {"Ga": {"4": 9, "5": 6}, "In": {"5": 5, "6": 10}, "O": {"3": 24, "4": 36}, "Zn": {"4": 10, "5": 5}}, "structure_before_relaxing_made_from_the_r2scan_host": {"lattice_angstrom": [[11.193, -0.262, -0.136], [-0.263, 10.803, -0.078], [-0.131, -0.079, 10.673]], "positions_angstrom": {"Ga1": [0.13, 7.38, 0.63], "Ga2": [2.57, 9.74, 6.59], "Ga3": [3.86, 1.04, 4.49], "Ga4": [5.54, 6.13, 0.78], "Ga5": [6.96, 1.76, 7.5], "Ga6": [9.32, 9.32, 11.38], "Ga7": [7.17, 3.53, 2.09], "Ga8": [4.3, 9.15, 3.38], "Ga9": [9.48, 0.46, 6.67], "Ga10": [1.56, 3.1, 3.45], "Ga11": [9.74, 8.74, 3.86], "Ga12": [3.21, 8.13, 0.65], "Ga13": [6.94, 7.1, 3.56], "Ga14": [5.36, 2.3, 10.32], "Ga15": [8.97, 8.47, 6.85], "In16": [2.09, 1.77, 6.79], "In17": [7.76, 2.2, 4.61], "In18": [4.68, 3.79, 7.03], "In19": [1.55, 6.71, 3.29], "In20": [4.29, 6.9, 5.77], "In21": [10.52, 3.91, 1.05], "In22": [4.56, 4.21, 3.6], "In23": [0.8, 10.43, 9.0], "In24": [10.08, 5.67, 8.34], "In25": [3.47, 1.12, 1.37], "In26": [7.38, 5.16, 6.05], "In27": [1.71, 4.87, 6.41], "In28": [4.36, 10.01, 8.98], "In29": [6.05, 9.75, 5.97], "In30": [10.47, 2.58, 8.89], "O31": [6.67, 5.79, 10.16], "O32": [5.87, 8.57, 9.52], "O33": [6.16, 5.68, 4.44], "O34": [0.9, 1.2, 2.87], "O35": [2.98, 0.22, 8.07], "O36": [9.38, 7.53, 10.98], "O37": [10.04, 7.03, 6.79], "O38": [8.85, 4.21, 4.88], "O39": [2.71, 8.86, 9.72], "O40": [5.22, -0.16, 4.45], "O41": [5.42, 5.82, 7.2], "O42": [2.51, 4.77, 2.8], "O43": [8.6, 4.72, 1.95], "O44": [3.66, 4.84, 5.39], "O45": [9.15, 9.92, 8.02], "O46": [8.77, 7.16, 3.83], "O47": [5.62, 4.69, 1.85], "O48": [3.22, 7.77, 4.12], "O49": [0.42, 6.83, 9.6], "O50": [-0.2, 3.56, 3.12], "O51": [3.35, 2.34, 3.22], "O52": [8.77, 1.85, 7.92], "O53": [-0.13, 6.12, 1.99], "O54": [9.45, 4.27, 9.84], "O55": [0.45, 5.91, 4.91], "O56": [8.03, 5.49, 7.95], "O57": [7.86, 10.2, 0.2], "O58": [9.86, 1.55, 5.19], "O59": [4.2, 8.91, 6.79], "O60": [9.37, 9.59, 5.44], "O61": [5.9, 2.95, 8.68], "O62": [3.92, 3.08, 0.32], "O63": [7.15, 2.77, 0.35], "O64": [11.04, 4.04, 7.35], "O65": [5.83, 8.32, 4.36], "O66": [7.58, 0.6, 5.98], "O67": [0.3, 1.29, 7.91], "O68": [6.65, 3.17, 6.26], "O69": [9.58, 9.92, 2.47], "O70": [3.78, 6.37, 0.36], "O71": [10.19, 1.86, 0.18], "O72": [6.25, 0.13, 8.1], "O73": [2.97, 10.47, 2.74], "O74": [1.63, 8.0, 1.54], "O75": [8.46, 1.89, 2.61], "O76": [1.28, 3.08, 5.32], "O77": [-0.26, 9.97, 10.75], "O78": [1.03, 9.05, 7.35], "O79": [1.89, 1.07, 10.51], "O80": [2.33, 6.77, 6.89], "O81": [4.07, 2.02, 6.03], "O82": [2.71, 3.54, 7.93], "O83": [0.37, 8.59, 4.12], "O84": [4.63, 8.82, 1.57], "O85": [7.16, 8.22, 7.02], "O86": [6.14, 2.79, 3.45], "O87": [6.78, 7.31, 1.72], "O88": [5.08, 0.62, 0.07], "O89": [1.14, 3.99, 0.0], "O90": [2.34, 0.1, 5.33], "Zn91": [9.83, 5.36, 3.58], "Zn92": [2.28, 2.82, 9.67], "Zn93": [7.39, 9.79, 8.87], "Zn94": [10.49, 3.36, 5.53], "Zn95": [0.44, 1.03, 1.0], "Zn96": [2.74, 4.76, 0.84], "Zn97": [8.29, 6.26, 0.84], "Zn98": [6.44, 6.92, 8.48], "Zn99": [6.34, 9.05, 0.74], "Zn100": [7.48, 4.16, 9.4], "Zn101": [1.2, 10.24, 3.52], "Zn102": [8.39, 1.27, 0.77], "Zn103": [10.22, 1.29, 3.25], "Zn104": [0.48, 7.66, 5.94], "Zn105": [1.86, 7.53, 8.55], "K106": [6.07, 0.05, 2.47]}}, "gap_in_hse06_ev": 2.7, "gap_in_r2scan_ev": 1.5, "levels": [{"charges": "+1/0", "above_valence_edge_in_hse06_ev": null, "below_conduction_edge_in_hse06_ev": null, "notes_on_hse06": ["Here there is no value, as a carrier is spread over the cell at charge 0."]}], "states_in_hse06": [{"charge": "+1", "unpaired_electrons": 0, "lowest_of_the_charges_tried_at_fermi_levels": "throughout the gap", "formation_energy_in_r2scan_ev": -3.33, "correction_included_in_hse06_ev": 0.34, "bonds_of_the_added_K": "O at 2.51, O at 2.60, O at 2.61, O at 2.70, O at 2.92, O at 2.93, Zn at 2.97 Å", "unpaired_electrons_tried_in_either_method": [0], "starts": {"HSE06": 1, "r²SCAN": 7}, "largest_force_ev_per_angstrom": 0.009, "relaxed_positions_of_atoms_that_moved_over_0.15_angstrom": {"Ga9": [9.29, 0.42, 6.54], "In17": [7.8, 2.42, 4.67], "O45": [9.04, 9.93, 7.89], "O60": [9.25, 9.59, 5.34], "O65": [5.96, 8.5, 4.17], "O66": [7.46, 0.64, 5.84], "O67": [0.41, 1.36, 8.03], "O85": [7.11, 8.1, 6.85], "Zn99": [6.33, 8.91, 0.61], "Zn103": [10.25, 1.44, 3.26], "K106": [7.24, -0.22, 3.05]}}, {"charge": "0", "unpaired_electrons": 1, "carriers": "some spread over the cell", "bonds_of_the_added_K": "O at 2.50, O at 2.58, O at 2.60, O at 2.72, O at 2.90, O at 2.96, Zn at 2.96 Å", "atoms_with_most_spin": [{"atom": "In25", "spin": 0.03, "from_the_added_atom_angstrom": 4.3, "bonds": "O at 2.07, O at 2.09, O at 2.14, O at 2.23, O at 2.27 Å"}], "unpaired_electrons_tried_in_either_method": [1], "starts": {"HSE06": 2, "r²SCAN": 14}, "largest_force_ev_per_angstrom": 0.015, "relaxed_positions_of_atoms_that_moved_over_0.15_angstrom": {"Ga9": [9.35, 0.44, 6.57], "In17": [7.82, 2.42, 4.67], "O65": [5.98, 8.53, 4.15], "O66": [7.49, 0.64, 5.85], "O85": [7.12, 8.09, 6.83], "Zn99": [6.33, 8.9, 0.61], "K106": [7.2, -0.18, 3.02]}}]}